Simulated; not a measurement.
{"formula": "SnO2", "space_group": "P4_2/mnm", "property": "relaxed structure and ground state", "method": {"name": "rev-vdW-DF2", "program": "VASP 6.6.1", "in_general": "The crystal is relaxed with density functional theory in VASP, a plane-wave PAW code, using rev-vdW-DF2, a nonlocal van der Waals functional, with spin. DFT starts from a learned potential's guess (PET-MAD or PET-OMat) where that lies near the starting structure, and from the starting structure too where the guess goes far. A few collinear magnetic orders are tried wherever a moment survives, and the relaxation keeps the starting symmetry unless such an order lowers it. All this is at 0 K, for perfectly ordered crystals, without zero-point energy, spin–orbit coupling or a Hubbard U. VASP gives the energies, forces and stresses, and our own optimiser moves the atoms and the cell, with the stress corrected for the finite cutoff."}, "values": {"volume_Å3_per_atom": 12.36, "density_g_per_cm3": 6.75, "formation_energy_eV_per_atom": -1.785, "band_gap_eV": 0.81, "least_direct_gap_eV": 0.81, "magnetic_order": "none"}, "structure": {"cell": {"a": 4.791, "c": 3.231}, "sites": [["Sn", "2a", 0, 0, 0], ["O", "4f", 0.3063, 0.3063, 0]], "relaxed_in": "rev-vdW-DF2", "starting_structure": "a measured one from the Crystallography Open Database", "before_relaxation": {"space_group": "P4_2/mnm", "cell": {"a": 4.737, "c": 3.186}, "sites": [["Sn", "2a", 0, 0, 0], ["O", "4f", 0.3056, 0.3056, 0]]}}, "measured": ["Measured at an unlisted temperature: a = 4.737 Å and c = 3.186 Å (Bolzan et al., Acta Crystallographica B, 1997; COD 2101853). The relaxed volume is 3.7% larger. In the measured cell, the relaxed fractional coordinates put every atom within 0.01 Å of its measured place."], "notes_on_the_results": {"notes": ["Relaxed SnO₂: space group P4_2/mnm, 6 atoms in the primitive cell, 12.36 Å³ per atom, 6.75 g/cm³", "Neighbours: Sn has 6 O (2 at 2.07 and 4 at 2.08 Å) [SnO₆ octahedron, angles 78 to 102°]. O has 3 Sn (1 at 2.07 and 2 at 2.08 Å). The shortest Sn–Sn distance is 3.23 Å.", "Formation energy: −1.785 eV per atom, from grey Sn (space group Fd-3m) and O₂ molecules.", "Magnetism: no moments survive from a start with parallel spins.", "Band gap (rev-vdW-DF2): 0.81 eV, direct, at Γ."]}, "run_times": {"this_calculation": ["VASP, rev-vdW-DF2 single point, 2 runs (6 atoms): 22 s (250 k-points) and 31 s (72 k-points, spin-polarised, light settings) on 16 vCPUs (Intel Xeon).", "The learned potential PET-OMat, finite-difference Hessian to precondition DFT's relaxation (6 atoms): 9 s on 4 vCPUs (AMD EPYC).", "VASP, rev-vdW-DF2 relaxation (6 atoms, 175 k-points, 3 steps): 48 s on 16 vCPUs (Intel Xeon).", "VASP, rev-vdW-DF2 single point with band energies (6 atoms, 250 k-points, bands at 166 k-points): 54 s on 16 vCPUs (AMD EPYC).", "Together these used 42 vCPU-minutes."]}}